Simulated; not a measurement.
{"formula": "KSnO(PO4)", "space_group": "Pna2_1", "property": "point defect", "of": {"defect": "interstitial K"}, "method": {"name": "DD-RSH-CAM supercell at one k-point, with the atoms held where r²SCAN left them after a search in PBEsol, and corrected for its size", "program": "VASP 6.6.1, with our DFT code for the band gap and the permittivities, and pydefect 0.10.1 for the correction"}, "notes": ["Charges from +1 to −1 were calculated, in a supercell of 128 atoms whose images lie 12.6 Å apart. There, at one mean-value k-point, away from Γ, VASP relaxed six defect structures with PBEsol, and then, with r²SCAN, the best at each charge that the defect held. A relaxation stops, often at its first step in the second functional, once it is predicted to gain under 4 meV more in the first or 8 meV in the second, and that gain is counted. One that runs out of steps may have up to 50 meV left. The size correction (after Kumagai and Oba) uses a static permittivity of 6.8 to 8.5 by axis.", "Only its likeliest places were calculated, so a lower one may have been missed. Only the nearest neighbours are listed, so longer bonds may be left out.", "In our tests on nine oxides of Zn, Cd or main-group metals, DD-RSH-CAM's gap was always wider than the measured one, by 0.7 eV on average. So this gap may be too wide, and levels may lie nearer one edge or both than is given.", "The remaining notes are on the crystal's structure and ground state.", "The gap in r²SCAN is typically 20 to 30% too narrow, by our tests."], "values": {"host_band_gap_eV": 7.8, "stable_charges": [1, 0], "further_charges_may_be_stable": true, "transition_levels": [{"charges": "+1/0", "above_valence_band_eV": 6.97, "below_conduction_band_eV": 0.83}]}, "structure": {"cell": {"a": 13.192, "b": 6.553, "c": 10.789}, "sites": [["K", "4a", 0.1099, 0.1955, 0], ["K", "4a", 0.1271, 0.7757, 0.2575], ["Sn", "4a", 0.1271, 0.4978, 0.5536], ["Sn", "4a", 0.2482, 0.7548, 0.8029], ["P", "4a", 0.0009, 0.6575, 0.8035], ["P", "4a", 0.1762, 0.0012, 0.5508], ["O", "4a", 0.0133, 0.4884, 0.4151], ["O", "4a", 0.0135, 0.5212, 0.6868], ["O", "4a", 0.0923, 0.206, 0.2823], ["O", "4a", 0.0924, 0.7971, 0.8254], ["O", "4a", 0.1059, 0.8164, 0.529], ["O", "4a", 0.1073, 0.1859, 0.5739], ["O", "4a", 0.2282, 0.4847, 0.4168], ["O", "4a", 0.2357, 0.5352, 0.6781], ["O", "4a", 0.245, 0.0276, 0.4364], ["O", "4a", 0.2495, 0.9685, 0.6598]], "relaxed_in": "r²SCAN", "starting_structure": "a calculated one from the Materials Project"}, "ground_state": {"method": "r²SCAN", "program": "our DFT code", "energy_above_hull_meV_per_atom": 0, "magnetic_order": "none"}, "notes_on_the_results": {"notes": ["VASP then ran DD-RSH-CAM on two of the defect's structures and on the perfect cell, with the atoms held. Those are the states that were stable in r²SCAN or might become so, and the hybrid hasn't tested any other charge. The valence-band top is the perfect cell's highest level, moved by r²SCAN's step from its k-point to the true top, and the gap of 7.8 eV is DD-RSH-CAM's by our DFT code. These values leave out spin–orbit coupling, which hardly changes the ground state's gap. DD-RSH-CAM's share of exact exchange falls from 100% at short range to 37% at long range, which is the inverse of the crystal's electronic permittivity, and is half way between at 0.4 Å.", "As the Fermi level rises through the gap, the defect's charge goes from +1 to 0. (+1/0) lies 6.97 eV above the valence-band top and 0.83 eV below the conduction-band bottom. No negative state was found to be stable in the gap (but no starting structure put a second electron into the first one's distortion).", "Counting from the valence-band top, the study from r²SCAN's energies, in HSE06's gap of 5.2 eV, has (+1/0) at 4.28 eV. That puts (+1/0) 0.91 eV below HSE06's conduction-band bottom. That study's energy at a charge of 0 isn't plain r²SCAN's, whose self-interaction tends to spread a carrier. The trapped electron's energy is taken from its orbital, as calculated in the same structure without that carrier. Not all of that study's levels are settled.", "At a charge of +1, it has 8 O at 2.64 to 2.98 Å and 1 K at 3.05 Å, and one K atom has moved 1.4 Å away from it. At a charge of 0, with one unpaired electron and 51% of the atoms' spin on one Sn, it has 8 O at 2.67 to 3.00 Å and 1 K at 3.05 Å, and one K atom has moved 1.4 Å away from it.", "With self-interaction taken out, the study in r²SCAN traps an electron 0.91 eV from the conduction-band bottom, at a charge of 0. Methods can differ by half an eV or more on such a carrier, even on one structure."], "on_the_method": {"known_error": "This sort of defect wasn't checked systematically, but donors' levels deeper than 0.1 eV were 0.4 eV from measured ones on average, and anion vacancies' 0.2 eV."}}, "run_times": {"this_property": ["Our DFT code, r²SCAN DFPT permittivity and Born charges with their ground state (64 atoms, 12 k-points, further k-points of its own for the field's response): 3.2 min on 16 vCPUs (Intel Xeon).", "Our DFT code, RPA@r²SCAN dielectric matrix at one q-point with its ground state (64 atoms, 2 k-points, 3,890 empty bands, 100 eV screening cutoff): 14 min on 16 vCPUs (Intel Xeon).", "Our DFT code, DD-RSH-CAM single point (64 atoms, 8 k-points): 7.3 min on 32 vCPUs (Intel Xeon).", "Our DFT code, r²SCAN single point (64 atoms, 12 k-points): 13 s on 16 vCPUs (Intel Xeon).", "Our DFT code, HSE06 single point (64 atoms, 8 k-points): 2.7 min on 32 vCPUs (Intel Xeon).", "Our DFT code, r²SCAN single point with band energies (64 atoms, 45 k-points, bands at 4 k-points): 51 s on 16 vCPUs (Intel Xeon).", "Our DFT code, r²SCAN DFPT Γ-point phonons, permittivity and Born charges with their ground state (64 atoms, 12 k-points, further k-points of its own for the field's response): 6.8 min on 16 vCPUs (AMD EPYC).", "pydefect, finite-size charge corrections, 15 runs: 2 to 5 s each on 4 vCPUs, summing to 49 s.", "Its runs, timed or not, include those on the perfect crystal, and the semilocal search for the defect's structures."]}}